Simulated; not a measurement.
{"defect": "a dangling bond on N, backed by three Ga", "passivant": "H", "place": "1.0 Å into the GaN from interface 2, the N face, (000-1), of GaN under Si₃N₄", "stack": "Si₃N₄ on the polar faces of GaN", "series": ["one dangling bond's passivants (at H162, a dangling bond on N, backed by three Ga) in a stack of Si₃N₄ on the polar faces of GaN, by the passivant", "H on the dangling bonds in a stack of Si₃N₄ on the polar faces of GaN", "H, at the dangling bond that H162 leaves in a stack of Si₃N₄ on the polar faces of Al₀.₂₅Ga₀.₇₅N, and in stacks of the same bonding, by the channel's share of Al"], "model": "The clean cell has 292 atoms and is 11.5 × 11.5 Å in the plane. It repeats 12 Å of GaN and 11 Å of amorphous Si₃N₄, with no vacuum. In the plane the GaN has r²SCAN's lattice constant (a = 3.184 Å). The film is one small network of about 3.0 g/cm³, which stands in for the glass. 10% of its atoms are H, which its band edges and permittivity leave out. Interface 1 has 13 Ga–N bonds to the film. Interface 2 has seven N–Si bonds to the film, with three threefold N atoms left unbonded to it. Both faces' bonding was chosen by counting electrons, to fill every bond and to offset the crystal's polarisation. In r²SCAN the highest filled level, which lies mostly on N in the film, is 0.4 eV over the channel's valence edge. The cell has one twofold N atom, five fourfold N atoms and one fivefold Si atom. The cell is one of 48 networks that were annealed by switching bonds under a model of springs, with 21 H atoms on chosen sorts of site. The learned potential PET-MAD relaxed the lowest, and r²SCAN chose among eight for a low energy, a clean gap, a small field in the channel and a usual density. The cell was aged until 47 anneals and pushes with PET-MAD proposed nothing that r²SCAN put 0.01 eV lower. r²SCAN then relaxed its atoms and its period. A real interface has many local structures, and this is only one.", "method": "Plane-wave PAW DFT in our DFT code, with waves that fade out about a cutoff of 510 eV and end at 561, the one k-point (¼, ¼, ¼) and 0.01 eV of Gaussian smearing. The meta-GGA r²SCAN and the screened hybrid HSE06 each relaxed all the atoms, at a fixed lattice. The learned potential PET-MAD, which knows no charge, relaxed 11 starts of the bare defect and 13 with the passivant, and proposed their forms. Rough neutral single points, and then the relaxed states' orbitals, suggested which charges could be stable with the Fermi level between about 0.0 and 4.7 eV on HSE06's scale below. No charge past ±4 was tried, nor past ±2 in a cell that differs from the clean one only by an O atom or an added H. r²SCAN relaxed the likeliest forms, and any that were built by rule, with the charge +1, 0 or −1 when bare and 0 with the passivant. In each charge that the passivated one held, it also relaxed any new form among the lowest two that another learned potential found from those forms and 32 or more distortions. HSE06 relaxed the lowest of them, and further starts. Each charge's lowest state was then solved again with a free spin and a search for lower electronic states. A charge counts only if it stays at the defect, and its periodic images are removed by this study's own solution of Komsa and Pasquarello's model for layered dielectrics. The single points are only of the charges that HSE06 holds. So small a cell can't show a shallow level. A layer's band edges are calculated apart, in the same functional on a k-mesh, and lined up by the potential at its inner atoms. They are the bulk material's, and lack a thin layer's confinement, though a monolayer's are those of the lone sheet. A crystal's have r²SCAN's shift from spin–orbit coupling, which nothing else has, and a glass's lie in the tails of its bands. No energy has vibrations or temperature.", "known_errors": "Against 10 measured activation energies of H₂'s reaction with dangling bonds and of the H's loss, with zero-point terms, HSE06 was 0.35 eV off on average (16% of their size). That missed our marks, but beat predicting no change between like cases. The others' mean misses were: HISS 0.36 eV (17%), r²SCAN 0.39 eV (18%). At the Si and Ge of a channel, its barriers counted from H₂ in the gas were on average 0.33 eV too low (21%), and its energies to free an H atom 0.48 eV too high (18%). Some of the measured barriers count from H₂ dissolved in the oxide, which could move that first error by 0.1 eV (6%) either way. Those are all in Si, SiGe, SiC or SiO₂, and no other material's, passivant's or step's energy was checked. r²SCAN's anharmonic X–H stretches were on average 2.6% from 12 measured ones, some of them on free surfaces. That failed our check, as it did no better between like cases than predicting no change. Against 10 measured levels of dangling bonds at Si and SiC under SiO₂, HSE06 was 0.58 eV off on average (28% of the gap). That failed our check, as it did no better between like cases than predicting no change. On Si its +1/0 levels were on average 0.31 eV too low (28%), and its 0/−1 levels 0.13 eV too high (12%). On SiC those of a C adatom over a second-layer C, which may not be the measured centre, were 2.01 eV too high (62%). On the hollow site, which was tried afterwards, its +1/0 level was 0.43 eV too low (13%), and its 0/−1 level 0.92 eV too high (28%). Against 46 measured levels of main-group defects in bulk crystals, placed in the middle of such stacks' channels, HSE06 gave a value for 43, and was 0.13 eV off on average (7% of the gap). That missed our marks, but beat predicting no change between like cases. Against 24 measured levels of transition metals placed likewise, HSE06 was 0.18 eV off on average (13% of the gap). That passed our check. Against 9 measured levels in insulators, which are less surely assigned, HSE06 gave a value for 7, and was 0.54 eV off on average (8% of the insulator's calculated gap), mostly too low. That missed our marks, but beat predicting no change between like cases. Against 36 measured valence offsets at insulators, HSE06 was 0.73 eV off on average (36% of their size), mostly too low. That missed our marks, but beat predicting no change between like cases. HSE06's isotropic hyperfine couplings were a median of 22% from 9 measured ones. That missed our marks, but beat predicting no change between like cases. This stack's HSE06 barrier for holes from amorphous Si₃N₄ into GaN, at its (0001) face, is 0.10 eV (23%) over the median of 4 laboratories' measurements, which span 1.6 eV. This stack's HSE06 barrier for holes from GaN into amorphous Si₃N₄, at its (000-1) face, is 0.51 eV (11% of the latter layer's calculated gap) under the median of 2 laboratories' measurements. At the nitride's K centre (a dangling bond on Si with three N behind it), HSE06 had the neutral's spin on that Si, as measured, at 6 of 6 sites, and the measured negative U at 2 of 6 sites (with no value at 1). The mean of its two levels was 1.22 eV too low (27% of the gap). This is no independent check. A 4×4 k-mesh moved r²SCAN's formation energies of seven defects by up to 0.03 eV (about 1%) in a stack on Si that is 12 Å wide, and a Si vacancy's by 0.18 eV (about 5%) in one of 11 Å. The search for forms had one round unless the method says two, and it can miss a lower one, above all in a glass. After one round, a harder search put some charge over 0.1 eV lower in r²SCAN in 18 of 70 random defects, by 0.55 eV on average (19% of those formation energies) and up to 1.3. After two, a third round did so in 8 of 50 others, by 0.47 eV on average (23% of those formation energies) and up to 1.0. A state with fewer than two unpaired electrons had our DFT code's light search for lower electronic states, and its standard one lowered none of 180 such states. In 139 defects, VASP's r²SCAN levels on the same structures differed by 0.02 eV on average (0.8% of the first layer's HSE06 gap). In 73 cases drawn at random, a wider search from another seed found a passivated form over 0.1 eV lower in r²SCAN for 21, by up to 3.44 eV (74% of its binding energy). In 69 cases, VASP's r²SCAN binding energy on the same structures differed by 0.03 eV on average (0.5%).", "notes": ["The passivated site is the clean stack's own, which was built round this H.", "In each charge the search preferred forms in which the passivant stays as a cap on that atom. One with other bonds can be lower.", "The lone interstitial: In HSE06's charge +1 it brings the new bonds N5–Ga50 and N65–H293.", "In HSE06 the valence band of amorphous Si₃N₄ reaches into the gap of GaN, to 0.28 eV, so a level or a Fermi level under that lies in that band.", "With the passivant: No other charge was run, as no form had an orbital at the defect that could take one in that range. This cell can't show a shallow level."], "conventions": "Edges, levels and orbitals count from each functional's own valence edge of GaN, where that layer comes nearest to the bare defect, though a lone interstitial inside that layer counts from the edge at its own place. A built-in field makes that edge vary with depth, which moves any energy that changes the charge. A binding energy is what it takes to remove the passivant, and a reaction energy is negative where passivation gives energy off. An energy at an edge or at mid-gap has the Fermi level there in GaN, and each defect in its lowest held charge. Atoms keep their numbers in the clean stack, added ones follow those, and z runs across the layers. Each near atom is at its periodic image nearest the defect, so a bond may cross the cell's edge. An IAO charge is an atom's charge in our DFT code's intrinsic atomic orbitals.", "band_edges_eV": {"HSE06": {"GaN": {"valence": 0.0, "conduction": 3.21}, "amorphous Si₃N₄": {"valence": 0.28, "conduction": 4.72}}, "HISS": {"GaN": {"valence": 0.0, "conduction": 4.06}, "amorphous Si₃N₄": {"valence": 0.21, "conduction": 5.49}}, "TASK": {"GaN": {"valence": 0.0, "conduction": 3.11}, "amorphous Si₃N₄": {"valence": 0.36, "conduction": 4.87}}, "r²SCAN": {"GaN": {"valence": 0.0, "conduction": 2.36}, "amorphous Si₃N₄": {"valence": 0.37, "conduction": 3.92}}, "G₀W₀ from HSE06, in the bulk crystal, on HSE06's scale, with no like correction to the defect's levels": {"known_error": "G₀W₀'s edges aren't shown to be better than the hybrids'. It has no vertex terms or vibrations, its gap of Si is 1.41 eV, or 26% over the 1.12 measured at room temperature, and a start from r²SCAN made seven crystals' gaps 6 to 15% narrower.", "GaN": {"valence": -0.8, "conduction": 3.11}}}, "binding_energy_eV": {"against a free H atom": {"with both in charge 0": {"HSE06": 4.85, "HISS": 4.88, "r²SCAN": 4.77}, "at the valence edge": {"HSE06": 4.85, "HISS": 4.88, "r²SCAN": 4.77}, "at mid-gap": {"HSE06": 4.57, "HISS": 4.62, "r²SCAN": 4.42}, "at the conduction edge": {"HSE06": 2.97, "HISS": 2.59, "r²SCAN": 3.24}}, "against interstitial H, as found at one place 4.9 Å into the GaN": {"at the valence edge, where HSE06 gives that the charge +1": {"HSE06": 1.14, "r²SCAN": 1.63}, "at mid-gap, where HSE06 gives that the charge +1": {"HSE06": 2.46, "r²SCAN": 2.46}, "at the conduction edge, where HSE06 gives that the charge +1": {"HSE06": 2.46, "r²SCAN": 2.46}}}, "reaction_energy_at_mid-gap_eV": {"exchanging atoms with H₂ molecules": {"HSE06": -2.31, "HISS": -2.36, "r²SCAN": -2.09}}, "effect on the gap of GaN": {"bare, it has a deep level in the gap; with the passivant, it is neutral across the gap": ["HSE06", "HISS", "r²SCAN"]}, "lowest_held_charges_as_the_Fermi_level_rises_through_that_gap": {"bare": {"HSE06": ["0", "−1"], "HISS": ["0", "−1"], "TASK": ["0", "−1"], "r²SCAN": ["0", "−1"]}, "passivated": {"HSE06": ["0"], "HISS": ["0"], "r²SCAN": ["0"]}}, "charge_transition_levels_eV": {"bare": {"0/−1": {"HSE06": 1.32, "HISS": 1.76, "TASK": 0.79, "r²SCAN": 0.84}}, "passivated": "No deep level was found."}, "agreement_of_the_functionals": {"spread_of_the_binding_energy_at_mid-gap": "0.20 eV, or 4% of HSE06's binding energy", "all_give_the_reaction_with_the_elements_one_sign": true, "all_give_one_effect_on_the_gap": true}, "bare_at_mid-gap_in_HSE06": [{"charge": "−1", "net_spin_moment_mu_B": 0, "atoms": [{"atom": "N15", "bonds_angstrom": {"Ga29": 1.838, "Ga30": 1.85, "Ga22": 1.86}, "bond_angles_degrees": [111.2, 113.4, 114.5], "iao_charge": -0.93, "iao_charge_in_the_clean_stack": -0.83}], "largest_move_of_a_host_atom_angstrom": {"within 5 Å": 0.12, "beyond": 0.04}, "localised_orbitals": [{"eV": 0.89, "spin": "both", "filling": 1.0, "share_on_the_near_atoms": 0.87, "largest_shares": {"N15": 0.52, "N173": 0.11}}], "included_correction_for_periodic_images_eV": 0.11}], "passivated_in_HSE06": [{"charge": "0", "net_spin_moment_mu_B": 0, "atoms": [{"atom": "N15", "bonds_angstrom": {"H162": 1.021, "Ga29": 1.924, "Ga30": 1.942, "Ga22": 1.958}, "bond_angles_degrees": [103.7, 105.2, 109.6, 111.2, 112.0, 114.9], "iao_charge": -0.83, "iao_charge_in_the_clean_stack": -0.83}, {"atom": "H162", "bonds_angstrom": {"N15": 1.021}, "iao_charge": 0.31, "iao_charge_in_the_clean_stack": 0.31}], "distances_across_the_defect_angstrom": {"N15–H162": 1.02}, "largest_move_of_a_host_atom_angstrom": {"within 5 Å": 0.0, "beyond": 0.0}, "included_correction_for_periodic_images_eV": 0.0, "near_atoms_angstrom": {"H162": [-0.04, -0.01, -0.51], "N15": [0.04, 0.01, 0.51], "Ga29": [-0.37, -1.79, 1.07], "Ga30": [-1.27, 1.34, 1.04], "Ga22": [1.82, 0.55, 1.11], "N173": [-2.01, -0.67, -1.89], "H174": [-2.25, -2.11, -0.36], "N3": [1.01, -3.0, 0.26], "N9": [-0.78, 3.07, 0.16], "N13": [-2.2, -2.27, 0.65], "N1": [2.22, 2.27, 0.58], "N14": [-3.09, 0.77, 0.73], "N6": [3.14, -0.77, 0.56], "H176": [1.42, -1.19, -2.72], "H172": [0.89, 1.29, -3.11], "N45": [-1.28, 1.31, 3.02], "N44": [-0.4, -1.78, 3.03], "N37": [1.79, 0.49, 3.09], "Ga60": [0.03, 0.02, 3.7]}}], "hydrogen's_vibrations_in_r²SCAN": {"charge": "0", "stretches_with_only_that_bond's_atoms_moving_per_cm": [{"bond": "N15–H162", "length_angstrom": 1.024, "with_H": {"harmonic": 3379, "anharmonic_fundamental": 3218}, "with_D": {"harmonic": 2469, "anharmonic_fundamental": 2383}}], "harmonic_modes_of_its_H_with_all_other_atoms_held_per_cm": [843, 1029, 3274], "their_zero_point_energy_eV": {"H": 0.319, "D": 0.226}}, "run_times": ["r²SCAN relaxation in our DFT code, 25 runs (291 to 293 atoms): 60 to 903 s each on 16 vCPUs (AMD EPYC, Intel Xeon).", "search of the defect's forms with the learned potential PET-MAD, 4 runs (291 to 293 atoms): 270 to 725 s each on 16 vCPUs (AMD EPYC, Intel Xeon).", "r²SCAN single point with a search for lower states in our DFT code, 7 runs (291 to 293 atoms): 124 to 434 s each on 16 vCPUs (AMD EPYC, Intel Xeon).", "r²SCAN rough single points on the proposed forms in our DFT code, 10 runs (291 to 293 atoms): 51 to 339 s each on 16 vCPUs (AMD EPYC, AMD EPYC 9755, AMD EPYC 9R45, Intel Xeon).", "HSE06 relaxation in our DFT code, 2 runs (292 atoms): 383 to 520 s each on 16 vCPUs (AMD EPYC).", "HSE06 single point with a search for lower states in our DFT code, 2 runs (292 atoms): 599 to 765 s each on 32 vCPUs (AMD EPYC).", "HSE06 relaxation in our DFT code, 3 runs (291 atoms): 24 to 36 s each on one H200.", "HSE06 single point with a search for lower states in our DFT code, 2 runs (291 atoms): 38 to 41 s each on one H200.", "HISS single point with a search for lower states in our DFT code, 2 runs (291 atoms): 54 to 61 s each on one H200.", "HISS single point with a search for lower states in our DFT code (292 atoms): 620 s on 32 vCPUs (AMD EPYC).", "TASK single point with a search for lower states in our DFT code, 3 runs (291 to 292 atoms): 135 to 373 s each on 16 vCPUs (AMD EPYC, Intel Xeon).", "relaxations with a learned potential, and not DFT, 7 runs (292 to 293 atoms): 7 to 16 s each on one shared H100.", "HISS single point with a search for lower states in our DFT code (292 atoms): 89 s on one H100.", "r²SCAN displacements of hydrogen in our DFT code (292 atoms): 1,263 s on 16 vCPUs (Intel Xeon).", "r²SCAN relaxation in our DFT code, 9 runs (293 atoms): 12 to 22 s each on one H100.", "HSE06 relaxation in our DFT code, 3 runs (293 atoms): 17 to 26 s each on one H100.", "HSE06 single point with a search for lower states in our DFT code, 3 runs (293 atoms): 39 to 43 s each on one H100."]}